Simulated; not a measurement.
{"formula": "SrAl2Sn2", "space_group": "I4/mmm", "property": "Bader charges", "method": {"name": "r²SCAN, with Bader's analysis of the density", "program": "our DFT code", "known_error": "In our tests on over 100 crystals, our DFT code's and VASP's mean charges of an element differed by 0.01 e in the median, and by about 0.3 e at most, in perchlorates, where our DFT code's match a calculation with all the electrons."}, "notes": ["A Bader charge is not an oxidation state: in a salt it's usually smaller, and in an alloy it also counts how the atoms share the space.", "Our own script averages the atoms' charges, and gives any maximum of the density on a bond between two like atoms of a non-metal or metalloid to those atoms.", "Electrons between the atoms, as in an electride, count as an atom's unless the density has a maximum there.", "The values leave out spin–orbit coupling."], "caution": "The crystal's structure or ground state is in some doubt; see the notes after the results.", "structure": {"cell": {"a": 5.031, "c": 10.449}, "sites": [["Sr", "2a", 0, 0, 0], ["Al", "4e", 0, 0, 0.3765], ["Sn", "4d", 0, 0.5, 0.25]], "relaxed_in": "r²SCAN", "starting_structure": "a calculated one from the Alexandria database"}, "values": {"mean_charges_e": {"Sr": 1.42, "Al": 0.47, "Sn": -1.18}, "mean_basin_volumes_Å3": {"Sr": 21.4, "Al": 19.3, "Sn": 36.1}}, "ground_state": {"method": "r²SCAN", "program": "our DFT code", "energy_above_hull_meV_per_atom": 93, "magnetic_order": "none"}, "notes_on_the_results": {"notes": ["The remaining notes are on the crystal's structure and ground state.", "Another structure of this formula, one built by analogy with a form of SrAl₂Ge₂, in space group P-3m1, lies 47 meV per atom below the crystal."]}, "run_times": {"this_property": ["Our DFT code, r²SCAN single point with Bader charges (5 atoms, 800 k-points): 12 s on 4 vCPUs (Intel Xeon)."]}}